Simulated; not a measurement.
{"step": "Ni(CH2CHCH2)(Cp)* → Ni(CH2CHCH2)* + (Cp)*", "covered_by": "(Cp)*, 5 in the cell, or 3.0 a nm²", "abbreviations": {"Cp": "cyclopentadienyl, C5H5"}, "face": "NiAl(110)", "about": "Part of a network of reactions for the thermal atomic layer deposition of NiAl on itself. The slab was cut from the crystal at rev-vdW-DF2's lattice (a = 2.881 Å), and is 6.2 Å thick, with its lowest 50% of atoms held and Al and Ni outermost. In rev-vdW-DF2 it had the lowest surface energy of 8 endings of 5 low-index faces that aren't polar, each in its smallest cell, at chemical potentials midway between those of the film's equilibria with its two neighbouring solids. In rev-vdW-DF2's tests of this slab with Cl, CO and an adatom, a finer k-mesh than the energies' moved an energy of adsorption by up to 0.02 eV (1.2%), a wider cell (where the site was the same) by 0.01 eV (1.1%), and more held layers by 0.04 eV (2.9%), where the percentages are of those energies' mean size.", "method": "Plane-wave PAW DFT in our DFT code. rev-vdW-DF2 made the structures and vibrations, from starts that learned potentials proposed, and r²SCAN+rVV10, optB88-vdW and RPBE are single points on those structures. optB88-vdW is close kin to rev-vdW-DF2, so their agreement shows little. RPBE has no dispersion, so it binds large fragments too weakly, to the slab and to each other. A star marks what is adsorbed. Energies are electronic, with no zero-point energy unless they say so. PET-MAD ran with D3 dispersion. The slab is Al56Ni56, with its lowest 56 atoms held, in a cell of 1.64 nm² by 25 Å, with a dipole correction. Its k-mesh is 2×2 shifted for structures and 3×3 for energies, which are extrapolated from a Gaussian smearing of 0.2 eV. Each energy had a search for lower electronic states. rev-vdW-DF2's also tested for a magnet, and the other methods have spin only where it found one. In a bond or a structure the slab's atoms are marked (s) and the layer's (l), and z is from the slab's highest atom under the layer alone. Atoms count as bonded within 1.22 times the sum of their covalent radii plus 0.1 Å, and hollows of different stacking aren't told apart. Wavenumbers are with the slab held still, so by the reduced mass the stretch of a bond to one of its atoms is too low, by up to about half where that atom is much the lighter. The layer is held still too, so the stretch of a heavy atom's bond to one of its light atoms can be several times too low. The layer's copies are spectators, and whatever the equation names is added to them. Every structure has that same count, which stay whole on the slab but are arranged anew, and its energy is taken against the layer alone, as its own search arranged it, which needn't be the lowest way. What is added can squeeze the spectators into the rest of a small cell, which can cost more than on a wide face at this coverage. Only a metal atom that is added, bare or in a complex, may bond to spectators, and not if one of its ligands is their like. Any other bond to one counts as another species, and so as another step. Whether such a layer would form, or last at a process's temperature, isn't tested here. Each reactant and product is at its lowest found, in a cell of its own with the whole layer. But Ni(CH2CHCH2)(Cp)* was sought by landing the free molecule, so a lower form may lie behind a barrier. A path may pass through such a form, and the values still count from the given one.", "the_layer_alone_in_rev-vdW-DF2": {"copies_by_their_bonds": {"C to 1 Al; C to 1 Al and 1 Ni (×2); C to 1 Ni (×2)": 1, "C to 1 Al; C to 1 Al and 1 Ni; C to 1 Ni (×3)": 1, "C to 1 Ni": 1, "C to 1 Al (×2); C to 1 Ni": 1, "C to 1 Al; C to 1 Ni": 1}}, "search": "The learned potential PET-MAD began 64 scans, tried tops in 64 further arrangements of the spectators, and refined the lowest. DFT tried 1 of its lowest paths, and a lower one may exist. Moves between sites, of the spectators too, are taken to be faster than the step.", "known_errors": ["Against 15 barriers of small molecules on Ru, Rh, Ir and NiAl, derived from measurements (three are those of functionals that match molecular beams, one of them RPBE), the mean absolute error was 0.41 eV (46% of the mean size) in rev-vdW-DF2, 0.50 (55%) in r²SCAN+rVV10, 0.35 (39%) in optB88-vdW and 0.16 (18%) in RPBE. On average rev-vdW-DF2 put the 7 from the gas 0.56 eV (77%) too low, the 5 splittings on the surface 0.29 eV (31%) too low and the 3 recombinations 0.28 eV (22%) too high. In rev-vdW-DF2, 29 differences between them of over 0.2 eV (0.87 on average) were 58% off, and 86% had the right sign. So rev-vdW-DF2 missed our pass mark (0.2 eV and 25%, with differences under 50% off and 85% right in sign). RPBE met it. Trends between faces are barely tested. No measured case had a halogen, a precursor or a large ligand, or was on Mo or a silicide.", "In all 26 whole reactions that were checked against tabulated enthalpies (of metal halides, carbonyls and RuO₄), all four methods put the way from the gaseous precursor to the film too far uphill, by a mean 1.6 to 1.9 eV a molecule (47% to 57% of the mean size). Their spread doesn't show this error, and how it's shared among the steps is unknown.", "That check is of clean faces. Among spectators only two values were checked, water's binding among O on Ru and CO's barrier to burning among O on Rh (with 0.44 of a layer, against the measured 0.5), and the mean absolute error was 0.18 eV (20% of the mean size) in rev-vdW-DF2, 0.33 (37%) in r²SCAN+rVV10, 0.18 (21%) in optB88-vdW and 0.27 (30%) in RPBE. These are too few for a pass.", "A lower arrangement may exist. A fragment that is no step's reactant has seldom had such a start.", "Of 161 random states and tops on covered faces, a search twice as long from another seed found one lower by over 0.1 eV for 29 (18%), by 1.12 eV at most, and only a higher one for 25. It found one for 1 of the 2 that had none.", "In 14 random cases with no spin in the narrower cells, VASP's r²SCAN+rVV10 gave the saddles' heights over their two ends within 0.008 eV of this program's on average (1.0% of their mean size), and 0.04 eV at worst."], "outcome": "The top is a saddle that was converged on DFT's forces, with a negative curvature along its mode. DFT relaxations from its two sides gave the structures before and after it. Those could stop at 0.05 eV/Å, so either may be a shelf and no true minimum. It's the highest point of a path of several stages, not all of which DFT followed. The reactants are still whole on both sides of this saddle, so it only changes how they're bound. A further search went on from there towards the products, and its top lies 0.30 eV lower in rev-vdW-DF2.", "top_above_the_reactants_eV": {"covered": {"rev-vdW-DF2": 2.15, "r²SCAN+rVV10": 2.08, "optB88-vdW": 2.19, "RPBE": 3.15, "range": "1.07 eV, 45% of their mean size (0.11 eV without RPBE)"}, "clean": {"rev-vdW-DF2": 1.27, "r²SCAN+rVV10": 1.32, "optB88-vdW": 1.29, "RPBE": 1.77}}, "top_above_the_free_molecule_eV": {"covered": {"rev-vdW-DF2": 1.61, "r²SCAN+rVV10": 1.48, "optB88-vdW": 1.47, "RPBE": 3.53, "range": "2.06 eV, 102% of their mean size (0.14 eV without RPBE)", "signs": "agree"}, "clean": {"rev-vdW-DF2": 0.66, "r²SCAN+rVV10": 0.66, "optB88-vdW": 0.6, "RPBE": 1.95}}, "rise_of_the_top_from_the_clean_face_eV": {"rev-vdW-DF2": 0.94, "r²SCAN+rVV10": 0.82, "optB88-vdW": 0.87, "RPBE": 1.58, "range": "0.76 eV, 72% of their mean size (0.12 eV without RPBE)", "signs": "agree"}, "rates": {"about": "By transition-state theory, at kT/h over the highest in free energy of the top and the two sides, with no tunnelling, diffusion or count of equivalent paths. Where two fragments meet, a constant is per site, and is to be multiplied by both coverages. The adsorbate's atoms vibrate harmonically on a rigid slab, with imaginary modes and those under 50 cm⁻¹ raised to that, which understates the entropy of what is loosely bound. They leave out the layer's own vibrations and the entropy of its arrangements. The products apart have no energy here, so no rise to them is counted.", "°C": [200, 300, 400], "forward": {"rev-vdW-DF2_zero_point_change_to_the_top_eV": -0.03, "rev-vdW-DF2_prefactor_over_the_top_at_300_°C_per_s": "1.7e+12", "log10_rate_constant_per_s": {"rev-vdW-DF2": [-10.4, -6.4, -3.6], "r²SCAN+rVV10": [-9.6, -5.8, -3.1], "optB88-vdW": [-10.8, -6.7, -3.9], "RPBE": [-21.0, -15.2, -11.1], "range": [11.4, 9.4, 8.0], "range_without_RPBE": [1.2, 0.9, 0.8]}}, "from_the_gas": {"about": "Of an ideal gas that is trapped at every collision, and then either leaves or takes this step, on 15 sites a nm². It assumes a free way to where the path begins, which may be a ready hole in the layer, so the real chance may be orders of magnitude lower.", "collisions_per_site_and_s_at_10_Pa": [6300.0, 5700.0, 5300.0], "log10_chance_per_collision_if_the_way_in_is_free": {"rev-vdW-DF2": [-22.5, -19.3, -17.1], "r²SCAN+rVV10": [-21.1, -18.2, -16.1], "optB88-vdW": [-21.1, -18.1, -16.1], "RPBE": [-43.0, -36.2, -31.4], "range": [21.9, 18.1, 15.3], "range_without_RPBE": [1.4, 1.2, 1.0]}}}, "in_rev-vdW-DF2": {"apart": {"Ni(CH2CHCH2)(Cp)*": "it lies clear of the slab"}, "along_the_path": {"before": {"eV_against_the_top_on_the_structures_mesh": -1.39, "parting_Ni1–C18_Å": 2.08, "bonded": "it lies clear of the slab"}, "top": {"eV_against_the_top_on_the_structures_mesh": 0.0, "parting_Ni1–C18_Å": 2.07, "bonded": "Ni to 1 Al"}, "after": {"eV_against_the_top_on_the_structures_mesh": -0.12, "parting_Ni1–C18_Å": 2.18, "bonded": "Ni to 1 Al"}}, "at_the_top": {"bonds_to_the_slab_Å": {"Ni1–Al(s)": [2.8]}, "own_bonds_Å": {"Ni1–C2": 2.02, "Ni1–C5": 2.0, "C2–C5": 1.41, "Ni1–C7": 2.08, "C5–C7": 1.4, "Ni1–C10": 2.13, "C10–C12": 1.45, "C12–C14": 1.39, "C14–C16": 1.43, "Ni1–C18": 2.07, "C10–C18": 1.43, "C16–C18": 1.41}, "bader_charge_e": -0.09, "bader_charges_e": {"Ni1": 0.38, "C2": -0.16, "C5": -0.06, "C7": -0.11, "C10": -0.17, "C12": -0.04, "C14": -0.05, "C16": -0.07, "C18": -0.17}, "work_function_eV": {"the_layer_alone": 3.87, "with_it": 4.01}, "wavenumbers_cm-1": "102i 59 67 74 77 90 112 131 143 156 199 302 349 376 393 472 572 586 653 709 718 741 758 807 811 829 840 873 874 918 948 990 1015 1025 1042 1069 1112 1200 1226 1254 1320 1342 1380 1401 1450 1453 1487 3036 3053 3065 3077 3109 3121 3127 3135 3138 3144", "to_the_nearest_spectators_Å": ["H19–H(l) 1.92", "H3–H(l) 1.95", "H11–H(l) 2.00"], "structure_Å": "Ni1 0.00 0.00 2.58; C2 0.06 -1.95 3.11; H3 -0.43 -2.40 2.24; H4 1.02 -2.37 3.40; C5 -0.69 -1.19 4.04; H6 -0.28 -0.97 5.02; C7 -1.78 -0.45 3.55; H8 -2.35 -0.82 2.70; H9 -2.27 0.30 4.17; C10 0.45 2.01 3.09; H11 0.11 2.73 2.34; C12 0.13 2.07 4.50; H13 -0.71 2.61 4.93; C14 1.05 1.30 5.20; H15 1.05 1.11 6.27; C16 1.96 0.73 4.26; H17 2.75 0.02 4.49; C18 1.63 1.21 2.97; H19 2.20 1.07 2.05; Al(s) -0.71 0.75 -0.03; H(l) 4.00 0.45 2.23; H(l) -1.11 -4.20 2.51; H(l) -1.82 2.98 2.76"}}, "notes": ["Some of the clean face's values are from a cell of another width.", "On the clean face, the saddle's mode hardly changes the reacting Ni–C distance, so it's mainly another motion, such as a turn, a slide or an approach to the slab.", "In RPBE the reactant lies above the free molecule at this structure, so barriers and rates from that state mean little there."], "run_times": ["a search for a fragment's layers with the learned potential PET-MAD (212 atoms): 7,617 s on 16 vCPUs (AMD EPYC).", "anneals by molecular dynamics, and relaxations with a learned potential, and not DFT (162 atoms): 103 s on one shared H100.", "relaxations with a learned potential, and not DFT (162 atoms): 2 s on one shared H100.", "rev-vdW-DF2 relaxation of a slab in our DFT code, 4 runs (162 atoms): 268 to 439 s each on 16 vCPUs (AMD EPYC).", "rev-vdW-DF2 single point on a slab in our DFT code, with a search for lower electronic states, 3 runs (162 to 181 atoms): 40 to 761 s each on 16 vCPUs (AMD EPYC, Intel Xeon).", "a search for a fragment's poses with the learned potential PET-MAD (131 atoms): 911 s on 16 vCPUs (Intel Xeon).", "a search for a step's saddles with the learned potential PET-MAD, 3 runs (131 to 181 atoms): 2,972 to 8,543 s each on 16 vCPUs (AMD EPYC, Intel Xeon).", "a search for a fragment's poses among spectators with the learned potential PET-MAD (181 atoms): 1,171 s on 16 vCPUs (AMD EPYC).", "rev-vdW-DF2 search for a saddle and its ends in our DFT code, with the learned potential PET-MAD choosing the steps, 2 runs (181 atoms): 1,054 to 5,363 s each on 16 vCPUs (AMD EPYC).", "r²SCAN+rVV10 single point on a slab in our DFT code, with a search for lower electronic states, 2 runs (162 to 181 atoms): 246 to 953 s each on 16 vCPUs (AMD EPYC, Intel Xeon).", "optB88-vdW single point on a slab in our DFT code, with a search for lower electronic states, 2 runs (162 to 181 atoms): 82 to 93 s each on 16 vCPUs (AMD EPYC).", "RPBE single point on a slab in our DFT code, with a search for lower electronic states, 2 runs (162 to 181 atoms): 63 to 104 s each on 16 vCPUs (AMD EPYC, Intel Xeon).", "rev-vdW-DF2 force constants of an adsorbate by finite differences in our DFT code, 4 runs (181 atoms): 828 to 2,474 s each on 16 vCPUs (AMD EPYC, Intel Xeon)."]}